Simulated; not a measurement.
{"formula": "Sc2Ru4Ga3", "space_group": "C2/m", "property": "orbital make-up of the electronic states", "method": {"name": "r²SCAN, with Löwdin's projections of the states", "program": "our DFT code", "known_error": "In our tests on 61 crystals, our DFT code and VASP agreed within 0.05 eV on a centre and 1 point on a share nine times in ten, but another choice of orbitals often changes a share by 10 to 60% of itself, and typically moves a centre by 0.1 eV, or by 0.3 for an early metal's d and 0.7 for a metal's p."}, "notes": ["Our DFT code projects the states on free atoms' orbitals, made orthogonal by Löwdin's method, and our own script averages over energy, so counts and shares are approximate.", "A shell's centre is the mean energy of the middle 80% of its filled states, over all its element's atoms, and its marks are the means around their 10% and 90% points. Its count includes its share of the bonds, so a formally empty shell has one too.", "Energies are from the Fermi level, and states are counted down to −12 eV, or −17 for Sc 3d, Ga 4s and Ga 4p. A shell may have gaps between its marks, so its centre is a mean and needn't be a level. Weight in a distant band can pull a mark far out, and the centre too.", "Densities of states are of both spins, and are converged to about 5%, except beside narrow peaks and in dips. Those at the Fermi level are averaged over about 0.1 eV, so beside a steep edge they take in its tail.", "The rest of the states lies in shells that aren't named, such as most elements' outer s, or in no orbital, as between the atoms. Most metals' empty p shells aren't projected on, so their neighbours' counts and shares take in part of that weight.", "The d shell of Sc is wide enough to take in part of the neighbours' states, so its weight in the filled states and at the Fermi level can be too high."], "values": {"filled_shells": {"Sc 3d": {"electrons_per_atom": 1.8, "centre_eV": -2.02, "lower_mark_eV": -5.2, "upper_mark_eV": -0.4}, "Ru 4d": {"electrons_per_atom": 7.4, "centre_eV": -1.96, "lower_mark_eV": -4.0, "upper_mark_eV": -0.5}, "Ga 4s": {"electrons_per_atom": 1.1, "centre_eV": -7.01, "lower_mark_eV": -9.0, "upper_mark_eV": -2.7}, "Ga 4p": {"electrons_per_atom": 2.2, "centre_eV": -3.17, "lower_mark_eV": -6.1, "upper_mark_eV": -0.8}}, "states_at_the_fermi_level_per_eV_per_atom": 0.35, "mean_states_per_eV_per_atom_in_ranges_from_the_fermi_level": {"−1.5 to 0 eV": 1.16, "−0.3 to 0 eV": 0.66, "0 to 0.3 eV": 0.23, "0 to 1.5 eV": 0.37}, "shares_at_the_fermi_level_percent": {"Ru 4d": 57, "Sc 3d": 18, "Ga 4p": 17, "Ga 4s": 2, "the rest": 6}, "states_at_the_fermi_level_per_eV_per_atom_of_its_element": {"Sc 3d": 0.29, "Ru 4d": 0.44, "Ga 4s": 0.025, "Ga 4p": 0.18}}, "structure": {"cell": {"a": 7.904, "b": 4.331, "c": 8.019, "beta": 97.45}, "sites": [["Sc", "4i", 0.3093, 0, 0.7764], ["Ru", "4i", 0.0405, 0, 0.3571], ["Ru", "4i", 0.3494, 0, 0.1066], ["Ga", "2a", 0, 0, 0], ["Ga", "4i", 0.3584, 0, 0.4163]], "relaxed_in": "r²SCAN", "starting_structure": "a calculated one from the Alexandria database"}, "ground_state": {"method": "r²SCAN", "program": "our DFT code", "energy_above_hull_meV_per_atom": 43, "magnetic_order": "none"}, "notes_on_the_results": {"notes": ["Within 1.5 eV of the Fermi level the density of states, per eV and atom and averaged over about 0.1 eV, is highest (1.51) at −0.50 eV. Within 1.5 eV of the Fermi level it is lowest (0.20) at +0.25 eV."]}, "run_times": {"this_property": ["Our DFT code, r²SCAN single point with density of states (9 atoms, 405 k-points, 2,601-point k-mesh for the density of states): 38 s on 16 vCPUs (AMD EPYC)."]}}